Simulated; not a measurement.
{"series": "Capture at the levels of Al_Hf–H_i in Hf₀.₅Zr₀.₅O₂ in hafnia's polar orthorhombic form, with Hf and Zr in alternate (001) planes", "what_changes": "the charge", "about": "These values are gathered from the members' own records, and the series may have further members that aren't given here. A pair of members is compared in the methods that have both. The methods disagree on it if two put it in opposite orders, each by more than any stated margin, and it's otherwise too close to tell if one is within that margin. Signs are counted likewise. A percentage is null where the mean size is within the margin. Agreement between methods doesn't show that they're right.", "quantities": [{"quantity": "the level above the valence band, in eV", "methods_and_checks": ["DFT, in supercells of 120 to 224 sites, with the screened hybrid HSE06, r²SCAN with 1/ε∞ of exact exchange (DD-r²SCAN), the middle-range hybrid HISS and plain r²SCAN. Each has its own band edges and its own curves, along the line between the two charges' minima. A small v is a vacancy. HSE06's levels passed their lab check, missing 55 measured ones, mostly in Si, Ge and GaN, by 0.13 eV on average (10% of the gap), while HISS's and r²SCAN's failed it. HSE06's differences within a host missed by 0.14 eV, nearly their own mean size, its only three in oxides were about 0.4 eV too shallow, and no gate oxide or silicon nitride was checked."], "members": [{"member": "(+1/0)", "note": "Its own record has further notes. It's outside the gap in r²SCAN. The search for starts, in HSE06 or r²SCAN, met a state well under its own lowest Al_Hf–H_i(+1), at this charge or another, in which the host had rearranged further or another defect had formed. That state wasn't taken as a start.", "HSE06": 0.53, "DD-r²SCAN": 0.94, "HISS": 1.06, "r²SCAN": -0.1}, {"member": "(0/-1)", "note": "-1 is never the stable charge. Its own record has further notes.", "HSE06": 5.44, "DD-r²SCAN": 5.83, "HISS": 6.1}], "agreement": {"margin": 0.03, "all methods": {"on_each_pair's_order": {"disagree": 0}}, "DD-r²SCAN against HSE06": {"on_each_member's_sign": {"agree": 2, "disagree": 0}, "on_each_pair's_order": {"disagree": 0}, "mean_difference": 0.4, "mean_absolute_difference_as_percent_of_the_mean_size": 13.4, "mean_absolute_difference_in_changes_between_members_as_percent_of_their_mean_size": 0.4}, "HISS against HSE06": {"on_each_member's_sign": {"agree": 2, "disagree": 0}, "on_each_pair's_order": {"disagree": 0}, "mean_difference": 0.595, "mean_absolute_difference_as_percent_of_the_mean_size": 19.9, "mean_absolute_difference_in_changes_between_members_as_percent_of_their_mean_size": 2.6}}}, {"quantity": "the mean of the two charges' relaxation energies, in eV", "methods_and_checks": ["DFT, in supercells of 120 to 224 sites, with the screened hybrid HSE06, r²SCAN with 1/ε∞ of exact exchange (DD-r²SCAN), the middle-range hybrid HISS and plain r²SCAN. Each has its own band edges and its own curves, along the line between the two charges' minima. A small v is a vacancy. These missed their lab check: 20 in HSE06, mostly in GaN, were too large by 0.17 eV on average (53% of their mean), as an offset and not a factor, though changes within a host were good to 28%."], "members": [{"member": "(+1/0)", "note": "Its own record has further notes. HSE06's, DD-r²SCAN's, HISS's and r²SCAN's rest on an extended curve.", "HSE06": 1.33, "DD-r²SCAN": 1.39, "HISS": 1.54}, {"member": "(0/-1)", "note": "-1 is never the stable charge. Its own record has further notes. HSE06's, DD-r²SCAN's and HISS's rest on an extended curve.", "HSE06": 0.86, "DD-r²SCAN": 0.93, "HISS": 0.96}]}]}